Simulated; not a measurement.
{"formula": "LaMn3Ga4O12", "space_group": "Im-3", "property": "electric field gradients and quadrupole couplings", "method": {"name": "r²SCAN+U (U = 1.7 eV on Mn)", "program": "dft", "known_error": "In our tests on 74 crystals, none a known magnet or with a U, 83 quadrupole couplings lay typically 10% from the measured ones, but small ones can be far off, and in four salts with nearly degenerate d orbitals Fe's Mössbauer splittings were mostly 1.6 to 3 times too large."}, "notes": ["The gradients are for atoms at rest. Vzz is the tensor's principal value of largest size. A coupling is the size of eQVzz/h, for the isotope's tabulated quadrupole moment Q (Stone, IAEA, INDC(NDS)-0833, 2021).", "The gradients are those of the magnetic state, whose order, uneven filling of the orbitals or slight distortion can give a site a gradient or an asymmetry that the structure's symmetry forbids. Where it makes a site's atoms differ, the largest is given. An NQR line leaves out the hyperfine field of that order, which would split it.", "The remaining notes are on the crystal's structure and ground state.", "In our tests on oxides, the gap in r²SCAN with a U missed measured ones by 0.5 eV on average, and was about as often too wide as too narrow.", "r²SCAN+U can choose the wrong magnetic order, or give one to a crystal that really has none."], "caution": "The crystal's structure or ground state is in some doubt; see the notes after the results.", "values": {"sites": {"La": {"Vzz_1e21_V_per_m2": 0.0}, "Mn": {"Vzz_1e21_V_per_m2": 9.37, "asymmetry": 0.27, "isotope": "55Mn", "quadrupole_coupling_size_MHz": 74.7, "highest_NQR_line_MHz": 22.1}, "Ga": {"Vzz_1e21_V_per_m2": 0.14, "asymmetry": 0.0, "Vzz_axis": "along ⟨111⟩", "isotope": "69Ga", "quadrupole_coupling_size_MHz": 0.581, "highest_NQR_line_MHz": 0.29}, "O": {"Vzz_1e21_V_per_m2": -6.46, "asymmetry": 0.21, "isotope": "17O", "quadrupole_coupling_size_MHz": 4.0, "highest_NQR_line_MHz": 1.19}}}, "structure": {"cell": {"a": 7.416}, "sites": [["La", "2a", 0, 0, 0], ["Mn", "6b", 0, 0.5, 0.5], ["Ga", "8c", 0.25, 0.25, 0.25], ["O", "24g", 0, 0.1767, 0.3096]], "relaxed_in": "r²SCAN+U (U = 1.7 eV on Mn)", "starting_structure": "a calculated one from the Alexandria database"}, "ground_state": {"method": "r²SCAN+U", "program": "dft", "energy_above_hull_meV_per_atom": 16, "magnetic_order": "antiferromagnetic"}, "notes_on_the_results": {"notes": ["Among the atoms of Ga, Vzz lies along 4 different directions.", "By Löwdin's projections, Ga's p orbital along the axis of Vzz holds 0.47 electrons, and the two across it 0.46 each on average. These counts move charge from anions to cations, so they compare only between sites with like neighbours, and to about 0.03 electron. In our tests an imbalance of under 0.2 electron followed the gradient poorly.", "The remaining notes are on the crystal's structure and ground state.", "The electrons with a U may settle in several states, and this is the lowest that a search found in this cell."]}, "run_times": {"this_property": ["r²SCAN+U single point with electric field gradients (40 atoms, 108 k-points, spin-polarised): 19 s on 16 vCPUs (AMD EPYC).", "r²SCAN+U single point (40 atoms, 108 k-points, spin-polarised): 30 s on 16 vCPUs (AMD EPYC).", "Together these used 13 vCPU-minutes."]}}